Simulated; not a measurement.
{"series": "Core levels after adsorption of InMe3 on bare oxides", "what_changes": "the oxide", "about": "These values are gathered from the members' own records, and the series may have further members that aren't given here. A pair of members is compared in the methods that have both. The methods disagree on it if two put it in opposite orders, each by more than any stated margin, and it's otherwise too close to tell if one is within that margin. Signs are counted likewise. A percentage is null where the mean size is within the margin. Agreement between methods doesn't show that they're right.", "quantities": [{"quantity": "In 3d5/2 binding energy from the clean face's vacuum level, in eV", "methods_and_checks": ["Plane-wave PAW DFT in VASP 6.6.1, as the difference of total energies with and without a core hole, corrected on a surface for the hole's periodic images. Each functional takes the same structure, which r²SCAN+rVV10 in our DFT code relaxed, mostly from a learned potential's proposal. Each element's binding energies are tied to one measured line, so the functionals' agreement on their size shows little, and it's their changes between members that test them. The runs have a frozen core, and on our test molecules r²SCAN's 2p shifts of Al, Si, P and S were on average 6 to 7% larger than all-electron PySCF's, by up to 0.6 eV, and some metals' were off by as large a share or more. A small shift whose initial- and final-state parts nearly cancel can be off by a larger one. A member with unlike atoms of an element gives the sort that its note names. Unless the quantity names an element, that atom can be of another element from one member to the next, as the one that binds comes first. Outside metals each face has its own zero, its vacuum level, so a change of binding energy between faces includes that of their potentials, and spectra wouldn't show it as it stands. Members can differ in their site and coverage, and their own records have the known errors."], "members": [{"member": "bare MgO(100)", "note": "3d5/2 of In in InMe3, bonded to 3 C, and to O of the surface; its sort is unchecked against measurements", "r²SCAN": 448.48, "HSE06": 448.43, "PBEsol": 448.46}, {"member": "bare anatase TiO₂(101)", "note": "3d5/2 of In in InMe3, bonded to 3 C, and to O of the surface; its sort is unchecked against measurements", "r²SCAN": 448.98, "HSE06": 448.99, "PBEsol": 448.94}, {"member": "bare monoclinic ZrO₂(-111)", "note": "3d5/2 of In in InMe3, bonded to 3 C, and to O of the surface; its sort is unchecked against measurements", "r²SCAN": 448.8, "HSE06": 448.81, "PBEsol": 448.81}, {"member": "bare monoclinic HfO₂(-111)", "note": "3d5/2 of In in InMe3, bonded to 3 C, and to O of the surface; its sort is unchecked against measurements", "r²SCAN": 449.1, "HSE06": 449.1, "PBEsol": 449.09}], "agreement": {"margin": 0.1, "all methods": {"on_each_member's_sign": {"agree": 4, "disagree": 0}, "on_each_pair's_order": {"agree": 6, "disagree": 0}}, "HSE06 against r²SCAN": {"on_each_member's_sign": {"agree": 4, "disagree": 0}, "on_each_pair's_order": {"agree": 6, "disagree": 0}, "mean_difference": -0.0075, "mean_absolute_difference_as_percent_of_the_mean_size": 0.0, "mean_absolute_difference_in_changes_between_members_as_percent_of_their_mean_size": 9.3}, "PBEsol against r²SCAN": {"on_each_member's_sign": {"agree": 4, "disagree": 0}, "on_each_pair's_order": {"agree": 6, "disagree": 0}, "mean_difference": -0.015, "mean_absolute_difference_as_percent_of_the_mean_size": 0.0, "mean_absolute_difference_in_changes_between_members_as_percent_of_their_mean_size": 7.8}}}, {"quantity": "shift from free InMe3's In bonded to 3 C, in eV", "methods_and_checks": ["Plane-wave PAW DFT in VASP 6.6.1, as the difference of total energies with and without a core hole, corrected on a surface for the hole's periodic images. Each functional takes the same structure, which r²SCAN+rVV10 in our DFT code relaxed, mostly from a learned potential's proposal. Each element's binding energies are tied to one measured line, so the functionals' agreement on their size shows little, and it's their changes between members that test them. The runs have a frozen core, and on our test molecules r²SCAN's 2p shifts of Al, Si, P and S were on average 6 to 7% larger than all-electron PySCF's, by up to 0.6 eV, and some metals' were off by as large a share or more. A small shift whose initial- and final-state parts nearly cancel can be off by a larger one. A member with unlike atoms of an element gives the sort that its note names. Unless the quantity names an element, that atom can be of another element from one member to the next, as the one that binds comes first. Outside metals each face has its own zero, its vacuum level, so a change of binding energy between faces includes that of their potentials, and spectra wouldn't show it as it stands. Members can differ in their site and coverage, and their own records have the known errors."], "members": [{"member": "bare MgO(100)", "note": "3d5/2 of In in InMe3, bonded to 3 C, and to O of the surface; counted from free InMe3's In bonded to 3 C; its sort is unchecked against measurements", "r²SCAN": -2.02, "HSE06": -2.06, "PBEsol": -2.04}, {"member": "bare anatase TiO₂(101)", "note": "3d5/2 of In in InMe3, bonded to 3 C, and to O of the surface; counted from free InMe3's In bonded to 3 C; its sort is unchecked against measurements", "r²SCAN": -1.52, "HSE06": -1.5, "PBEsol": -1.56}, {"member": "bare monoclinic ZrO₂(-111)", "note": "3d5/2 of In in InMe3, bonded to 3 C, and to O of the surface; counted from free InMe3's In bonded to 3 C; its sort is unchecked against measurements", "r²SCAN": -1.69, "HSE06": -1.69, "PBEsol": -1.7}, {"member": "bare monoclinic HfO₂(-111)", "note": "3d5/2 of In in InMe3, bonded to 3 C, and to O of the surface; counted from free InMe3's In bonded to 3 C; its sort is unchecked against measurements", "r²SCAN": -1.39, "HSE06": -1.4, "PBEsol": -1.42}], "agreement": {"margin": 0.1, "all methods": {"on_each_member's_sign": {"agree": 4, "disagree": 0}, "on_each_pair's_order": {"agree": 5, "disagree": 0, "too_close_to_tell": 1}}, "HSE06 against r²SCAN": {"on_each_member's_sign": {"agree": 4, "disagree": 0}, "on_each_pair's_order": {"agree": 5, "disagree": 0, "too_close_to_tell": 1}, "mean_difference": -0.0075, "mean_absolute_difference_as_percent_of_the_mean_size": 1.1, "mean_absolute_difference_in_changes_between_members_as_percent_of_their_mean_size": 9.2}, "PBEsol against r²SCAN": {"on_each_member's_sign": {"agree": 4, "disagree": 0}, "on_each_pair's_order": {"agree": 6, "disagree": 0}, "mean_difference": -0.025, "mean_absolute_difference_as_percent_of_the_mean_size": 1.5, "mean_absolute_difference_in_changes_between_members_as_percent_of_their_mean_size": 4.9}}}, {"quantity": "C 1s binding energy from the clean face's vacuum level, in eV", "methods_and_checks": ["Plane-wave PAW DFT in VASP 6.6.1, as the difference of total energies with and without a core hole, corrected on a surface for the hole's periodic images. Each functional takes the same structure, which r²SCAN+rVV10 in our DFT code relaxed, mostly from a learned potential's proposal. Each element's binding energies are tied to one measured line, so the functionals' agreement on their size shows little, and it's their changes between members that test them. The runs have a frozen core, and on our test molecules r²SCAN's 2p shifts of Al, Si, P and S were on average 6 to 7% larger than all-electron PySCF's, by up to 0.6 eV, and some metals' were off by as large a share or more. A small shift whose initial- and final-state parts nearly cancel can be off by a larger one. A member with unlike atoms of an element gives the sort that its note names. Unless the quantity names an element, that atom can be of another element from one member to the next, as the one that binds comes first. Outside metals each face has its own zero, its vacuum level, so a change of binding energy between faces includes that of their potentials, and spectra wouldn't show it as it stands. Members can differ in their site and coverage, and their own records have the known errors."], "members": [{"member": "bare MgO(100)", "note": "1s of C in InMe3, bonded to 3 H and In; its sort is unchecked against measurements", "r²SCAN": 288.0, "HSE06": 288.0, "PBEsol": 288.09}, {"member": "bare anatase TiO₂(101)", "note": "1s of C in InMe3, bonded to 3 H and In; its sort is unchecked against measurements", "r²SCAN": 288.32, "HSE06": 288.38, "PBEsol": 288.39}, {"member": "bare monoclinic ZrO₂(-111)", "note": "1s of C in InMe3, bonded to 3 H and In, and to Zr of the surface; its sort is unchecked against measurements", "r²SCAN": 288.38, "HSE06": 288.44, "PBEsol": 288.49}, {"member": "bare monoclinic HfO₂(-111)", "note": "1s of C in InMe3, bonded to 3 H and In, and to Hf of the surface; its sort is unchecked against measurements", "r²SCAN": 288.58, "HSE06": 288.63, "PBEsol": 288.68}], "agreement": {"margin": 0.1, "all methods": {"on_each_member's_sign": {"agree": 4, "disagree": 0}, "on_each_pair's_order": {"agree": 5, "disagree": 0, "too_close_to_tell": 1}}, "HSE06 against r²SCAN": {"on_each_member's_sign": {"agree": 4, "disagree": 0}, "on_each_pair's_order": {"agree": 5, "disagree": 0, "too_close_to_tell": 1}, "mean_difference": 0.0425, "mean_absolute_difference_as_percent_of_the_mean_size": 0.0, "mean_absolute_difference_in_changes_between_members_as_percent_of_their_mean_size": 10.6}, "PBEsol against r²SCAN": {"on_each_member's_sign": {"agree": 4, "disagree": 0}, "on_each_pair's_order": {"agree": 5, "disagree": 0, "too_close_to_tell": 1}, "mean_difference": 0.0925, "mean_absolute_difference_as_percent_of_the_mean_size": 0.0, "mean_absolute_difference_in_changes_between_members_as_percent_of_their_mean_size": 7.2}}}, {"quantity": "shift from free InMe3's C bonded to 3 H and In, in eV", "methods_and_checks": ["Plane-wave PAW DFT in VASP 6.6.1, as the difference of total energies with and without a core hole, corrected on a surface for the hole's periodic images. Each functional takes the same structure, which r²SCAN+rVV10 in our DFT code relaxed, mostly from a learned potential's proposal. Each element's binding energies are tied to one measured line, so the functionals' agreement on their size shows little, and it's their changes between members that test them. The runs have a frozen core, and on our test molecules r²SCAN's 2p shifts of Al, Si, P and S were on average 6 to 7% larger than all-electron PySCF's, by up to 0.6 eV, and some metals' were off by as large a share or more. A small shift whose initial- and final-state parts nearly cancel can be off by a larger one. A member with unlike atoms of an element gives the sort that its note names. Unless the quantity names an element, that atom can be of another element from one member to the next, as the one that binds comes first. Outside metals each face has its own zero, its vacuum level, so a change of binding energy between faces includes that of their potentials, and spectra wouldn't show it as it stands. Members can differ in their site and coverage, and their own records have the known errors."], "members": [{"member": "bare MgO(100)", "note": "1s of C in InMe3, bonded to 3 H and In; counted from free InMe3's C bonded to 3 H and In; its sort is unchecked against measurements", "r²SCAN": -1.35, "HSE06": -1.39, "PBEsol": -1.39}, {"member": "bare anatase TiO₂(101)", "note": "1s of C in InMe3, bonded to 3 H and In; counted from free InMe3's C bonded to 3 H and In; its sort is unchecked against measurements", "r²SCAN": -1.03, "HSE06": -1.0, "PBEsol": -1.08}, {"member": "bare monoclinic ZrO₂(-111)", "note": "1s of C in InMe3, bonded to 3 H and In, and to Zr of the surface; counted from free InMe3's C bonded to 3 H and In; its sort is unchecked against measurements", "r²SCAN": -0.97, "HSE06": -0.95, "PBEsol": -0.99}, {"member": "bare monoclinic HfO₂(-111)", "note": "1s of C in InMe3, bonded to 3 H and In, and to Hf of the surface; counted from free InMe3's C bonded to 3 H and In; its sort is unchecked against measurements", "r²SCAN": -0.77, "HSE06": -0.76, "PBEsol": -0.79}], "agreement": {"margin": 0.1, "all methods": {"on_each_member's_sign": {"agree": 4, "disagree": 0}, "on_each_pair's_order": {"agree": 5, "disagree": 0, "too_close_to_tell": 1}}, "HSE06 against r²SCAN": {"on_each_member's_sign": {"agree": 4, "disagree": 0}, "on_each_pair's_order": {"agree": 5, "disagree": 0, "too_close_to_tell": 1}, "mean_difference": 0.005, "mean_absolute_difference_as_percent_of_the_mean_size": 2.4, "mean_absolute_difference_in_changes_between_members_as_percent_of_their_mean_size": 12.2}, "PBEsol against r²SCAN": {"on_each_member's_sign": {"agree": 4, "disagree": 0}, "on_each_pair's_order": {"agree": 5, "disagree": 0, "too_close_to_tell": 1}, "mean_difference": -0.0325, "mean_absolute_difference_as_percent_of_the_mean_size": 3.2, "mean_absolute_difference_in_changes_between_members_as_percent_of_their_mean_size": 6.1}}}, {"quantity": "shift from the substrate's own line, of a surface atom that the species has changed, in eV", "methods_and_checks": ["Plane-wave PAW DFT in VASP 6.6.1, as the difference of total energies with and without a core hole, corrected on a surface for the hole's periodic images. Each functional takes the same structure, which r²SCAN+rVV10 in our DFT code relaxed, mostly from a learned potential's proposal. Each element's binding energies are tied to one measured line, so the functionals' agreement on their size shows little, and it's their changes between members that test them. The runs have a frozen core, and on our test molecules r²SCAN's 2p shifts of Al, Si, P and S were on average 6 to 7% larger than all-electron PySCF's, by up to 0.6 eV, and some metals' were off by as large a share or more. A small shift whose initial- and final-state parts nearly cancel can be off by a larger one. A member with unlike atoms of an element gives the sort that its note names. Unless the quantity names an element, that atom can be of another element from one member to the next, as the one that binds comes first. Outside metals each face has its own zero, its vacuum level, so a change of binding energy between faces includes that of their potentials, and spectra wouldn't show it as it stands. Members can differ in their site and coverage, and their own records have the known errors."], "members": [{"member": "bare MgO(100)", "note": "1s of surface O bonded to 5 Mg, and to In of the species; its sort is unchecked against measurements", "r²SCAN": 0.31, "HSE06": 0.35, "PBEsol": 0.29}, {"member": "bare anatase TiO₂(101)", "note": "1s of surface O bonded to 2 Ti, and to In of the species; its sort is unchecked against measurements", "r²SCAN": 0.08, "HSE06": 0.06, "PBEsol": 0.07}, {"member": "bare monoclinic ZrO₂(-111)", "note": "3d5/2 of surface Zr bonded to 6 O, and to C of the species; its sort is unchecked against measurements", "r²SCAN": 0.05, "HSE06": 0.07, "PBEsol": 0.02}, {"member": "bare monoclinic HfO₂(-111)", "note": "4f7/2 of surface Hf bonded to 6 O, and to C of the species; its sort is unchecked against measurements", "r²SCAN": 0.05, "HSE06": 0.07, "PBEsol": 0.04}], "agreement": {"margin": 0.1, "all methods": {"on_each_member's_sign": {"agree": 1, "disagree": 0, "too_close_to_tell": 3}, "on_each_pair's_order": {"agree": 3, "disagree": 0, "too_close_to_tell": 3}}, "HSE06 against r²SCAN": {"on_each_member's_sign": {"agree": 1, "disagree": 0, "too_close_to_tell": 3}, "on_each_pair's_order": {"agree": 3, "disagree": 0, "too_close_to_tell": 3}, "mean_difference": 0.015, "mean_absolute_difference_as_percent_of_the_mean_size": 20.4, "mean_absolute_difference_in_changes_between_members_as_percent_of_their_mean_size": 22.2}, "PBEsol against r²SCAN": {"on_each_member's_sign": {"agree": 1, "disagree": 0, "too_close_to_tell": 3}, "on_each_pair's_order": {"agree": 3, "disagree": 0, "too_close_to_tell": 3}, "mean_difference": -0.0175, "mean_absolute_difference_as_percent_of_the_mean_size": 14.3, "mean_absolute_difference_in_changes_between_members_as_percent_of_their_mean_size": 8.6}}}]}